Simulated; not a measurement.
{"formula": "Nb3Rh4Pd", "space_group": "Pmma", "property": "electric field gradients and quadrupole couplings", "method": {"name": "r²SCAN", "program": "our DFT code", "known_error": "In our tests on 74 crystals, 83 quadrupole couplings of various elements lay typically 10% from the measured ones, and within 25% four times in five, though small ones can be far off."}, "notes": ["The gradients are for atoms at rest. Vzz is the tensor's principal value of largest size. A coupling is the size of eQVzz/h, for the isotope's tabulated quadrupole moment Q (Stone, IAEA, INDC(NDS)-0833, 2021). A site's number counts its element's sites in the structure's order.", "The gradient at Pd is what is left of large parts that cancel. In our repeats of gradients over 0.3 × 10²¹ V/m² that passed our other checks, our DFT code's and VASP's sizes differed by over a quarter at 3 of 36 sites of Pd and 12 of 55 of Pt."], "caution": "Some of these results are doubtful; see the notes after them.", "values": {"sites": {"Nb1": {"Vzz_1e21_V_per_m2": -3.92, "asymmetry": 0.11, "Vzz_axis": "at 56° to its shortest bond (to Rh)", "isotope": "93Nb", "quadrupole_coupling_size_MHz": 30.3, "highest_NQR_line_MHz": 5.05}, "Nb2": {"Vzz_1e21_V_per_m2": -0.31, "asymmetry": 0.52, "Vzz_axis": "along b (towards a neighbouring Nb)", "isotope": "93Nb", "quadrupole_coupling_size_MHz": 2.42, "highest_NQR_line_MHz": 0.395}, "Nb3": {"Vzz_1e21_V_per_m2": -1.05, "asymmetry": 0.79, "Vzz_axis": "along c", "isotope": "93Nb", "quadrupole_coupling_size_MHz": 8.12, "highest_NQR_line_MHz": 1.28}, "Rh1": {"Vzz_1e21_V_per_m2": 7.16, "asymmetry": 0.19}, "Rh2": {"Vzz_1e21_V_per_m2": 4.81, "asymmetry": 0.07}, "Pd": {"Vzz_1e21_V_per_m2": -5.77, "asymmetry": 0.28, "isotope": "105Pd", "quadrupole_coupling_size_MHz": 92.1, "highest_NQR_line_MHz": 27.2}}}, "structure": {"cell": {"a": 8.948, "b": 5.642, "c": 4.817}, "sites": [["Nb", "2a", 0, 0, 0], ["Nb", "2e", 0.25, 0, 0.3698], ["Nb", "2f", 0.25, 0.5, 0.3309], ["Rh", "4h", 0, 0.251, 0.5], ["Rh", "4k", 0.25, 0.2572, 0.8462], ["Pd", "2b", 0, 0.5, 0]], "relaxed_in": "r²SCAN", "starting_structure": "a calculated one from the Alexandria database"}, "ground_state": {"method": "r²SCAN", "program": "our DFT code", "energy_above_hull_meV_per_atom": 49, "magnetic_order": "none"}, "notes_on_the_results": {"notes": ["At Nb2, a coarser mesh of k-points changes the gradient by 10%.", "By Löwdin's projections, Nb1's d orbitals hold 4.19 electrons, and dxy + dx²−y² − (dxz + dyz)/2 − dz² is +0.02, with z along the axis of Vzz; Nb2's d orbitals hold 4.19 electrons, and dxy + dx²−y² − (dxz + dyz)/2 − dz² is −0.15, with z along the axis of Vzz; Nb3's d orbitals hold 4.19 electrons, and dxy + dx²−y² − (dxz + dyz)/2 − dz² is +0.03, with z along the axis of Vzz. These counts move charge from anions to cations, so they compare only between sites with like neighbours, and to about 0.03 electron. A positive imbalance makes Vzz more positive, but uneven p orbitals, which aren't counted, often outweigh it.", "At Rh1, Rh2 and Pd, a coarser mesh of k-points may change the gradient by up to a quarter, or by 0.04 × 10²¹ V/m² where it is small."]}, "run_times": {"this_property": ["Our DFT code, r²SCAN single point with electric field gradients, 2 runs (16 atoms): 19 s (392 k-points) and 27 s (720 k-points) on 16 vCPUs (Intel Xeon).", "Our DFT code, r²SCAN single point (16 atoms, 392 k-points): 49 s on 16 vCPUs (Intel Xeon).", "Together these used 25 vCPU-minutes."]}}